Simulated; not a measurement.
{"formula": "Ba2In2O5", "space_group": "Ima2", "property": "point defect", "of": {"defect": "interstitial O"}, "method": {"name": "HSE06 supercell at one k-point, with the atoms held where r²SCAN left them after a search in PBEsol, and corrected for its size", "program": "VASP 6.6.1, with our DFT code for the band gap and the permittivities, and pydefect 0.10.1 for the correction", "known_error": "This sort of defect wasn't checked systematically, but donors' levels deeper than 0.1 eV were 0.3 eV from measured ones on average, and anion vacancies' 0.5 eV; it binds localised holes less deeply than our study in r²SCAN, by up to 2 eV in the widest gaps."}, "notes": ["Charges from 0 to −2 were calculated, in a supercell of 90 atoms whose images lie 12.6 Å apart. There, at one mean-value k-point, away from Γ, VASP relaxed nine defect structures with PBEsol, and then, with r²SCAN, the best at each charge that the defect held. A relaxation stops, often at its first step in the second functional, once it is predicted to gain under 4 meV more in the first or 8 meV in the second, and that gain is counted. One that runs out of steps may have up to 50 meV left. The size correction (after Kumagai and Oba) uses a static permittivity of 13.0 to 16.7 by axis.", "Each charge's spin was chosen in PBEsol, at a k-point that splits degenerate levels, so a higher one may be the true one. Only its likeliest places were calculated, so a lower one may have been missed. Only the nearest neighbours are listed, so longer bonds may be left out.", "The remaining notes are on the crystal's structure and ground state.", "The gap of an oxide of Zn, Cd, In or tetravalent Sn in r²SCAN is often half the real one."], "caution": "Some of these results are doubtful; see the notes after them.", "values": {"host_band_gap_eV": 2.19, "stable_charges": [0, -1, -2], "further_charges_may_be_stable": true, "transition_levels": [{"charges": "0/-1", "above_valence_band_eV": 0.57, "below_conduction_band_eV": 1.61}, {"charges": "-1/-2", "above_valence_band_eV": 0.68, "below_conduction_band_eV": 1.5}]}, "structure": {"cell": {"a": 16.709, "b": 6.135, "c": 5.983}, "sites": [["Ba", "8c", 0.1089, 0.0153, 0], ["In", "4a", 0, 0, 0.4952], ["In", "4b", 0.25, 0.5633, 0.0263], ["O", "4b", 0.25, 0.6332, 0.3687], ["O", "8c", 0.0081, 0.7459, 0.2488], ["O", "8c", 0.1371, 0.0537, 0.4742]], "relaxed_in": "r²SCAN", "starting_structure": "a calculated one from the Materials Project"}, "ground_state": {"method": "r²SCAN", "program": "our DFT code", "energy_above_hull_meV_per_atom": 1, "magnetic_order": "none"}, "notes_on_the_results": {"notes": ["VASP then ran HSE06 on four of the defect's structures and on the perfect cell, with the atoms held. Those are the states that were stable in r²SCAN or might become so, and the hybrid hasn't tested any other charge. The valence-band top is the perfect cell's highest level, moved by r²SCAN's step from its k-point to the true top, and the gap of 2.2 eV is HSE06's by our DFT code.", "As the Fermi level rises through the gap, the defect's charge goes from 0 to −1, then −2. (0/−1) lies 0.57 eV above the valence-band top and 1.61 eV below the conduction-band bottom. (−1/−2) lies 0.68 eV above the valence-band top and 1.50 eV below the conduction-band bottom. No positive state was found to be stable in the gap.", "Counting from the valence-band top, the study from r²SCAN's energies, in the same gap, has (0/−1) not settled; (−1/−2) at 1.01 eV. That study's energy at a charge of −1 isn't plain r²SCAN's, whose self-interaction tends to spread a carrier. The trapped hole's energy is taken from its orbital, as calculated in the same structure without that carrier.", "At a charge of −2, it has 2 In at 2.15 to 2.19 Å and 2 Ba at 2.74 Å. At a charge of −1, with one unpaired electron and 73% of the atoms' spin on one O, it has 2 In at 2.20 to 2.33 Å and 2 Ba at 2.92 Å. At a charge of 0, it has 1 O at 1.50 Å.", "With self-interaction taken out, the study in r²SCAN traps a hole 1.01 eV from the valence-band top, at a charge of −1. Methods can differ by half an eV or more on such a carrier, even on one structure.", "No run was made at a positive charge, since the search stops where PBEsol shows no level of the defect's own for more holes, so such a state isn't ruled out.", "The charge −1 is stable by only 0.06 eV, which is within this method's error, so it may not be stable at all.", "The remaining notes are on the crystal's structure and ground state.", "Learned potentials relaxed some other structures of this formula and put them higher, and DFT didn't calculate them, so one may still be lower."]}, "run_times": {"this_property": ["Our DFT code, r²SCAN single point (18 atoms, 32 k-points): 19 s on 4 vCPUs (Intel Xeon Platinum 8375C).", "Our DFT code, HSE06 single point (18 atoms, 64 k-points): 1.8 min on 16 vCPUs (AMD EPYC).", "Our DFT code, r²SCAN single point with band energies (18 atoms, 64 k-points, bands at 4 k-points): 21 s on 4 vCPUs (AMD EPYC).", "Our DFT code, r²SCAN DFPT Γ-point phonons, permittivity and Born charges with their ground state (18 atoms, 72 k-points, further k-points of its own for the field's response): 2.1 min on 16 vCPUs (Intel Xeon).", "pydefect, finite-size charge corrections, 16 runs: 2 to 3 s each on 4 vCPUs, summing to 39 s.", "Its runs, timed or not, include those on the perfect crystal, and the semilocal search for the defect's structures."]}}